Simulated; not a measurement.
{"series": "Exchange of hydroxide, oxide or water for HF, to give M(IV) with 4 × fluoride, at a net charge of −2", "what_changes": "the element M", "about": "These values are gathered from the members' own records, and the series may have further members that aren't given here. A pair of members is compared in the methods that have both. The methods disagree on it if two put it in opposite orders, each by more than any stated margin, and it's otherwise too close to tell if one is within that margin. Signs are counted likewise. A percentage is null where the mean size is within the margin. Agreement between methods doesn't show that they're right.", "quantities": [{"quantity": "log₁₀ K of exchange, with 12 outer waters", "methods_and_checks": ["Single points in def2-TZVPD and SMD water, with any CCSD(T) in a local approximation (DLPNO) and near its basis limit, on B3LYP-D4's structures and vibrations of the lowest forms that a learned potential proposed, at 25 °C. Any CCSD(T) has ωB97M-V's outer waters. All methods share their arrangements, which scatter by about 6 kJ/mol a solute, so small differences between members may be chance. We found too few measured constants of this sort to check it. As a rough guide, this is the check of our binding constants. Against 553 binding constants that were measured, or follow from measured constants, ωB97M-V's values with 12 outer waters were 2.5 powers of ten off on average (50% of their mean size), with a mean error of +1.8.", {"for": ["Ti"], "about": "The local approximation can err more for a metal's oxo ions than for other species. On seven such reactions it was within 0.04 eV of canonical CCSD(T) for four, and off by 1.0, 2.2 and 2.3 powers of ten for the rest, the last being for HMnO₄'s pKa with no outer waters, which it puts at −2.0 against the canonical −4.3 (about 50% off)."}], "members": [{"member": "Si", "note": "[SiF₃(OH)₃]²⁻ + HF ⇌ [SiF₄(OH)₂]²⁻ + H₂O.", "ωB97M-V": 6.6, "PBE0-D3(BJ)": 6.4, "r²SCAN-D4": 5.0, "CCSD(T)": 6.6}, {"member": "Ti", "note": "[TiOF₃(OH)]²⁻ + HF ⇌ [TiOF₄]²⁻ + H₂O.", "ωB97M-V": 6.0, "PBE0-D3(BJ)": 5.5, "r²SCAN-D4": 4.4, "CCSD(T)": 5.5}, {"member": "Ge", "note": "[GeF₃(OH)₃]²⁻ + HF ⇌ [GeF₄(OH)₂]²⁻ + H₂O.", "ωB97M-V": 5.9, "PBE0-D3(BJ)": 5.3, "r²SCAN-D4": 4.3, "CCSD(T)": 5.5}, {"member": "Sn", "note": "[SnF₃(OH)₃]²⁻ + HF ⇌ [SnF₄(OH)₂]²⁻ + H₂O.", "ωB97M-V": 5.7, "PBE0-D3(BJ)": 5.2, "r²SCAN-D4": 4.6, "CCSD(T)": 5.5}, {"member": "Hf", "note": "[HfF₃(OH)₃]²⁻ + HF ⇌ [HfF₄(OH)₂]²⁻ + H₂O.", "ωB97M-V": 9.8, "PBE0-D3(BJ)": 9.0, "r²SCAN-D4": 8.7, "CCSD(T)": 9.6}], "agreement": {"margin": 0.5, "all methods": {"on_each_member's_sign": {"agree": 5, "disagree": 0}, "on_each_pair's_order": {"agree": 6, "disagree": 0, "too_close_to_tell": 4}}, "PBE0-D3(BJ) against ωB97M-V": {"on_each_member's_sign": {"agree": 5, "disagree": 0}, "on_each_pair's_order": {"agree": 7, "disagree": 0, "too_close_to_tell": 3}, "mean_difference": -0.52, "mean_absolute_difference_as_percent_of_the_mean_size": 7.6, "mean_absolute_difference_in_changes_between_members_as_percent_of_their_mean_size": 14.6}, "r²SCAN-D4 against ωB97M-V": {"on_each_member's_sign": {"agree": 5, "disagree": 0}, "on_each_pair's_order": {"agree": 6, "disagree": 0, "too_close_to_tell": 4}, "mean_difference": -1.4, "mean_absolute_difference_as_percent_of_the_mean_size": 20.6, "mean_absolute_difference_in_changes_between_members_as_percent_of_their_mean_size": 16.9}, "CCSD(T) against ωB97M-V": {"on_each_member's_sign": {"agree": 5, "disagree": 0}, "on_each_pair's_order": {"agree": 7, "disagree": 0, "too_close_to_tell": 3}, "mean_difference": -0.26, "mean_absolute_difference_as_percent_of_the_mean_size": 3.8, "mean_absolute_difference_in_changes_between_members_as_percent_of_their_mean_size": 13.5}}}, {"quantity": "log₁₀ K of exchange, with no outer waters", "methods_and_checks": ["Single points in def2-TZVPD and SMD water, with any CCSD(T) in a local approximation (DLPNO) and near its basis limit, on B3LYP-D4's structures and vibrations of the lowest forms that a learned potential proposed, at 25 °C. Each species' form was chosen by ωB97M-V, allowing for outer waters, and so needn't be its lowest without them, or in another method. We found too few measured constants of this sort to check it. As a rough guide, this is the check of our binding constants. Against 553 binding constants that were measured, or follow from measured constants, ωB97M-V's values with no outer waters were 9.3 powers of ten off on average (185% of their mean size), with a mean error of +9.3.", {"for": ["Ti"], "about": "The local approximation can err more for a metal's oxo ions than for other species. On seven such reactions it was within 0.04 eV of canonical CCSD(T) for four, and off by 1.0, 2.2 and 2.3 powers of ten for the rest, the last being for HMnO₄'s pKa with no outer waters, which it puts at −2.0 against the canonical −4.3 (about 50% off)."}], "members": [{"member": "Si", "note": "[SiF₃(OH)₃]²⁻ + HF ⇌ [SiF₄(OH)₂]²⁻ + H₂O.", "ωB97M-V": 12.1, "PBE0-D3(BJ)": 12.1, "r²SCAN-D4": 12.5, "LC-ωPBE-D3(BJ)": 12.2, "CCSD(T)": 12.1}, {"member": "Ti", "note": "[TiOF₃(OH)]²⁻ + HF ⇌ [TiOF₄]²⁻ + H₂O.", "ωB97M-V": 11.2, "PBE0-D3(BJ)": 11.1, "r²SCAN-D4": 11.5, "LC-ωPBE-D3(BJ)": 11.7, "CCSD(T)": 10.6}, {"member": "Ge", "note": "[GeF₃(OH)₃]²⁻ + HF ⇌ [GeF₄(OH)₂]²⁻ + H₂O.", "ωB97M-V": 9.7, "PBE0-D3(BJ)": 9.7, "r²SCAN-D4": 10.1, "LC-ωPBE-D3(BJ)": 10.0, "CCSD(T)": 9.3}, {"member": "Sn", "note": "[SnF₃(OH)₃]²⁻ + HF ⇌ [SnF₄(OH)₂]²⁻ + H₂O.", "ωB97M-V": 9.4, "PBE0-D3(BJ)": 9.3, "r²SCAN-D4": 9.7, "LC-ωPBE-D3(BJ)": 9.8, "CCSD(T)": 9.1}, {"member": "Hf", "note": "[HfF₃(OH)₃]²⁻ + HF ⇌ [HfF₄(OH)₂]²⁻ + H₂O.", "ωB97M-V": 13.6, "PBE0-D3(BJ)": 13.6, "r²SCAN-D4": 14.1, "LC-ωPBE-D3(BJ)": 14.1, "CCSD(T)": 13.5}], "agreement": {"margin": 0.5, "all methods": {"on_each_member's_sign": {"agree": 5, "disagree": 0}, "on_each_pair's_order": {"agree": 8, "disagree": 0, "too_close_to_tell": 2}}, "PBE0-D3(BJ) against ωB97M-V": {"on_each_member's_sign": {"agree": 5, "disagree": 0}, "on_each_pair's_order": {"agree": 9, "disagree": 0, "too_close_to_tell": 1}, "mean_difference": -0.04, "mean_absolute_difference_as_percent_of_the_mean_size": 0.4, "mean_absolute_difference_in_changes_between_members_as_percent_of_their_mean_size": 2.8}, "r²SCAN-D4 against ωB97M-V": {"on_each_member's_sign": {"agree": 5, "disagree": 0}, "on_each_pair's_order": {"agree": 9, "disagree": 0, "too_close_to_tell": 1}, "mean_difference": 0.38, "mean_absolute_difference_as_percent_of_the_mean_size": 3.4, "mean_absolute_difference_in_changes_between_members_as_percent_of_their_mean_size": 4.6}, "LC-ωPBE-D3(BJ) against ωB97M-V": {"on_each_member's_sign": {"agree": 5, "disagree": 0}, "on_each_pair's_order": {"agree": 8, "disagree": 0, "too_close_to_tell": 2}, "mean_difference": 0.36, "mean_absolute_difference_as_percent_of_the_mean_size": 3.2, "mean_absolute_difference_in_changes_between_members_as_percent_of_their_mean_size": 9.3}, "CCSD(T) against ωB97M-V": {"on_each_member's_sign": {"agree": 5, "disagree": 0}, "on_each_pair's_order": {"agree": 9, "disagree": 0, "too_close_to_tell": 1}, "mean_difference": -0.28, "mean_absolute_difference_as_percent_of_the_mean_size": 2.5, "mean_absolute_difference_in_changes_between_members_as_percent_of_their_mean_size": 13.9}}}, {"quantity": "the product's shortest bond from the centre to that ligand, in Å", "methods_and_checks": ["B3LYP-D4 in C-PCM water, with no outer waters. Each species' form was chosen by ωB97M-V, allowing for outer waters, and so needn't be its lowest without them, or in another method."], "members": [{"member": "Si", "note": "In [SiF₄(OH)₂]²⁻.", "B3LYP-D4": 1.727}, {"member": "Ti", "note": "In [TiOF₄]²⁻.", "B3LYP-D4": 1.914}, {"member": "Ge", "note": "In [GeF₄(OH)₂]²⁻.", "B3LYP-D4": 1.854}, {"member": "Sn", "note": "In [SnF₄(OH)₂]²⁻.", "B3LYP-D4": 2.032}, {"member": "Hf", "note": "In [HfF₄(OH)₂]²⁻.", "B3LYP-D4": 2.049}]}]}